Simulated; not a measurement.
{"series": "Permittivity and gap: rutile TiO₂ with n times 1 Y for Ti and 1 Sb for Ti, in the lowest arrangement found, stress-free", "what_changes": "the share", "about": "These values are gathered from the members' own records, and the series may have further members that aren't given here. A pair of members is compared in the methods that have both. The methods disagree on it if two put it in opposite orders, each by more than any stated margin, and it's otherwise too close to tell if one is within that margin. Signs are counted likewise. A percentage is null where the mean size is within the margin. Agreement between methods doesn't show that they're right.", "quantities": [{"quantity": "1000 over the mean static permittivity", "methods_and_checks": [{"for": ["n = 0"], "about": "DFT in VASP at 0 K, in small ordered cells, from structures that the learned potential PET-MAD proposed. Each functional has its own relaxations. A ferroelectric cell's permittivity is that of one frozen domain. So a dopant or strain that makes it more polar can lower it here, and yet raise it at room temperature, by bringing the Curie point nearer. No such permittivity has a check against measurements. Of the checks against measurements that bear on such cells, r²SCAN+rVV10 passed 1 and missed 2, as the members' records say. Undoped rutile TiO₂ is much too soft here. Its permittivity in r²SCAN+rVV10 is about 270 along a and 440 along c, against a measured 90 and 167 at room temperature, and 115 and 251 at 4 K (Samara and Peercy). So it probably turns polar too readily with strain or dopants. In PBEsol even the stress-free crystal distorts, by its vibration at (½, ½, ¼), which the real one doesn't."}, {"for": ["n = 1 in 16 formula units, Ti₁₄YSbO₃₂", "n = 1 in 8 formula units, Ti₆YSbO₁₆"], "about": "DFT in VASP at 0 K, in small ordered cells, from structures that the learned potential PET-MAD proposed. Each functional has its own relaxations. A ferroelectric cell's permittivity is that of one frozen domain. So a dopant or strain that makes it more polar can lower it here, and yet raise it at room temperature, by bringing the Curie point nearer. No such permittivity has a check against measurements. Of the checks against measurements that bear on such cells, r²SCAN+rVV10 passed 1 and missed 3, as the members' records say. It missed the check of changes with doping and alloying. A doped cell is one arrangement in one shape of cell, either of which can decide the sign of a change. Undoped rutile TiO₂ is much too soft here. Its permittivity in r²SCAN+rVV10 is about 270 along a and 440 along c, against a measured 90 and 167 at room temperature, and 115 and 251 at 4 K (Samara and Peercy). So it probably turns polar too readily with strain or dopants. In PBEsol even the stress-free crystal distorts, by its vibration at (½, ½, ¼), which the real one doesn't."}], "members": [{"member": "n = 0", "note": "Its own record lists a doubt.", "PBEsol": 2.1}, {"member": "n = 1 in 16 formula units, Ti₁₄YSbO₃₂", "note": "By formal charges, its ions' shifts give a polarisation in µC/cm² of 7.4 in r²SCAN+rVV10, 11.8 in PBEsol and 3.9 in the LDA. Its own record lists a doubt.", "PBEsol": 4.5}, {"member": "n = 1 in 8 formula units, Ti₆YSbO₁₆", "note": "As the cell repeats, its added Sb and Y atoms form endless sheets of sites under 4.7 Å apart. By formal charges, its ions' shifts give a polarisation in µC/cm² of 0 in r²SCAN+rVV10, 0 in PBEsol and 4.7 in the LDA. Its own record lists a doubt.", "PBEsol": 9.7}], "agreement": {"margin": 0.3, "all methods": {"on_each_member's_sign": {"agree": 3, "disagree": 0}, "on_each_pair's_order": {"agree": 2, "disagree": 1}}}}, {"quantity": "the permittivity between fields of ±1 MV/cm along the most polarisable axis", "methods_and_checks": [{"for": ["n = 0"], "about": "DFT in VASP at 0 K, in small ordered cells, from structures that the learned potential PET-MAD proposed. Each functional has its own relaxations. Of the checks against measurements that bear on such cells, r²SCAN+rVV10 passed none and missed 1, as the members' records say."}, {"for": ["n = 1 in 16 formula units, Ti₁₄YSbO₃₂", "n = 1 in 8 formula units, Ti₆YSbO₁₆"], "about": "DFT in VASP at 0 K, in small ordered cells, from structures that the learned potential PET-MAD proposed. Each functional has its own relaxations. Of the checks against measurements that bear on such cells, r²SCAN+rVV10 passed none and missed 1, as the members' records say. A doped cell is one arrangement in one shape of cell, either of which can decide the sign of a change."}], "members": [{"member": "n = 0", "note": "Its own record lists a doubt.", "PBEsol": 415.0}, {"member": "n = 1 in 16 formula units, Ti₁₄YSbO₃₂", "note": "Its own record lists a doubt.", "PBEsol": 232.0}, {"member": "n = 1 in 8 formula units, Ti₆YSbO₁₆", "note": "As the cell repeats, its added Sb and Y atoms form endless sheets of sites under 4.7 Å apart. Its own record lists a doubt.", "PBEsol": 151.0}], "agreement": {"margin": 8.2, "all methods": {"on_each_member's_sign": {"agree": 3, "disagree": 0}, "on_each_pair's_order": {"agree": 3, "disagree": 0}}}}, {"quantity": "the gap, in eV", "methods_and_checks": [{"for": ["n = 0"], "about": "DFT in VASP at 0 K, in small ordered cells, from structures that the learned potential PET-MAD proposed. Each functional has its own relaxations, but for the hybrids and any G₀W₀, which are on the r²SCAN+rVV10 structures. Of the checks against measurements that bear on such cells, HSE06 passed 1 and missed none, as the members' records say."}, {"for": ["n = 1 in 16 formula units, Ti₁₄YSbO₃₂", "n = 1 in 8 formula units, Ti₆YSbO₁₆"], "about": "DFT in VASP at 0 K, in small ordered cells, from structures that the learned potential PET-MAD proposed. Each functional has its own relaxations, but for the hybrids and any G₀W₀, which are on the r²SCAN+rVV10 structures. Of the checks against measurements that bear on such cells, HSE06 passed 1 and missed none, as the members' records say. A doped cell is one arrangement in one shape of cell, either of which can decide the sign of a change."}], "members": [{"member": "n = 0", "note": "Its own record lists a doubt.", "PBEsol": 1.87, "HSE06": 3.4, "dielectric-dependent hybrid": 3.0, "G₀W₀": 3.56}, {"member": "n = 1 in 16 formula units, Ti₁₄YSbO₃₂", "note": "Its own record lists a doubt.", "PBEsol": 1.86, "HSE06": 3.41, "dielectric-dependent hybrid": 3.12}, {"member": "n = 1 in 8 formula units, Ti₆YSbO₁₆", "note": "As the cell repeats, its added Sb and Y atoms form endless sheets of sites under 4.7 Å apart. Its own record lists a doubt.", "PBEsol": 2.13, "HSE06": 3.76, "dielectric-dependent hybrid": 3.65}], "agreement": {"margin": 0.02, "all methods": {"on_each_member's_sign": {"agree": 3, "disagree": 0}, "on_each_pair's_order": {"agree": 2, "disagree": 1}}}}]}